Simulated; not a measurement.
{"formula": "RbCuF3", "space_group": "I4/mcm", "property": "magnetic ground state among collinear orders", "method": {"name": "r²SCAN+U (U = 3 eV on Cu)", "program": "dft", "known_error": "It can choose the wrong order, or give one to a crystal that really has none, and on three antiferromagnets of divalent Cu in our tests, r²SCAN with a U made the strongest coupling 1.3 to 1.9 times the measured one. Its competing phases and elements may have used one too. Put on one zero, their energies agreed within 0.13 meV per atom in nine of ten, but about one magnetic run in fifty ended in another state."}, "notes": ["The moments are spins alone, and a site's is that within a sphere whose radius is about 0.4 of its atom's shortest bond.", "A label such as F2 counts that element's sites, in the structure's order.", "In our tests on five chlorides and bromides, the gap in r²SCAN with a U was up to 1.5 eV too narrow. We have tested no fluoride, whose gap may be several eV too narrow."], "caution": "Some of these results are doubtful; see the notes after them.", "values": {"magnetic_order": "antiferromagnetic", "kind_of_order_is_decided_in_this_method": true, "net_moment_μB_per_formula_unit": 0.0, "site_moments_μB": {"Cu": [0.78, -0.78], "F2": [0.05, -0.05]}, "list_of_orders": [{"order": "the ground state's order (spins opposed in all of the Cu–Cu pairs at 3.98 Å and none at 4.21 Å)", "energy_meV_per_magnetic_atom": -32}, {"order": "spins opposed in all of the Cu–Cu pairs at 3.98 Å and half at 4.21 Å", "energy_meV_per_magnetic_atom": -29}, {"order": "spins opposed in all of the Cu–Cu pairs at 3.98 Å and all at 4.21 Å", "energy_meV_per_magnetic_atom": -26}, {"order": "spins opposed in half of the Cu–Cu pairs at 3.98 Å and half at 4.21 Å", "energy_meV_per_magnetic_atom": -15.2}, {"order": "parallel spins", "energy_meV_per_magnetic_atom": 0}]}, "structure": {"cell": {"a": 5.99, "c": 7.91}, "sites": [["Rb", "4a", 0, 0, 0.25], ["Cu", "4d", 0, 0.5, 0], ["F", "4b", 0, 0.5, 0.25], ["F", "8h", 0.2221, 0.7221, 0]], "relaxed_in": "r²SCAN+U (U = 3 eV on Cu)", "starting_structure": "a calculated one from the Materials Project"}, "ground_state": {"method": "r²SCAN+U", "program": "dft", "energy_above_hull_meV_per_atom": 0}, "notes_on_the_results": {"notes": ["By their coarse meshes of k-points, the list's energies can be several meV off.", "Spins are opposed in all of the Cu–Cu pairs at 3.95 Å and in none at 4.24 Å. The spins form alternating (001) layers, 4.0 Å apart. The pairs that F bridges at over 140° are Cu–F–Cu at 3.95 Å (180°), all opposed; and Cu–F–Cu at 4.24 Å (180°), all parallel.", "This is the lowest state found from eight collinear starts. The list's distances and energies, per Cu, are from rougher runs with fewer k-points, on the structure relaxed from parallel spins. With the two compared states relaxed and with the full k-points, this state lies 34 meV per Cu below parallel spins. The list leaves out further states, from −1.9 up.", "The electrons with a U may settle in several states, and this is the lowest that a search found in this cell."]}}